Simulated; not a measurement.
{"fragment": "SiCH3", "formula": "SiCH3", "covered_by": "C*, 14 in the cell, or 12.5 a nm²", "face": "Mo(110)", "about": "Part of a network of reactions for the thermal atomic layer deposition of Mo on itself. The slab was cut from the crystal at rev-vdW-DF2's lattice (a = 3.149 Å), and is 6.7 Å thick, with its lowest 50% of atoms held. In rev-vdW-DF2's tests of this slab with Cl, CO and an adatom, a finer k-mesh than the energies' moved an energy of adsorption by up to 0.03 eV (1.5%), a wider cell (where the site was the same) by 0.02 eV (0.8%), and more held layers by 0.02 eV (0.9%), where the percentages are of those energies' mean size. ", "method": "Plane-wave PAW DFT in our DFT code. rev-vdW-DF2 made the structures and vibrations, from starts that learned potentials proposed, and r²SCAN+rVV10, optB88-vdW and RPBE are single points on those structures. optB88-vdW is close kin to rev-vdW-DF2, so their agreement shows little. RPBE has no dispersion, so it binds large fragments too weakly, to the slab and to each other. A star marks what is adsorbed. Energies are electronic, with no zero-point energy unless they say so. PET-MAD ran with D3 dispersion. The slab is Mo64, with its lowest 32 atoms held, in a cell of 1.12 nm² by 25 Å, with a dipole correction. Its k-mesh is 2×2 shifted for structures and 3×3 for energies, which are extrapolated from a Gaussian smearing of 0.2 eV. Each energy had a search for lower electronic states. rev-vdW-DF2's also tested for a magnet, and the other methods have spin only where it found one. In a bond or a structure the slab's atoms are marked (s) and the layer's (l), and z is from the slab's highest atom under the layer alone. Atoms count as bonded within 1.22 times the sum of their covalent radii plus 0.1 Å, and hollows of different stacking aren't told apart. Wavenumbers are with the slab held still, so by the reduced mass the stretch of a bond to one of its atoms is too low, by up to about half where that atom is much the lighter. The layer is held still too, so the stretch of a heavy atom's bond to one of its light atoms can be several times too low. The layer's copies are spectators, and whatever the equation names is added to them. Every structure has that same count, which stay whole on the slab but are arranged anew, and its energy is taken against the layer alone, as its own search arranged it, which needn't be the lowest way. What is added can squeeze the spectators into the rest of a small cell, which can cost more than on a wide face at this coverage. Only a metal atom that is added, bare or in a complex, may bond to spectators, and not if one of its ligands is their like. Any other bond to one counts as another species, and so as another step. Whether such a layer would form, or last at a process's temperature, isn't tested here.", "the_layer_alone_in_rev-vdW-DF2": {"copies_by_their_bonds": {"C to 5 Mo": 6, "C to 3 Mo": 5, "C to 4 Mo": 2, "C to 6 Mo": 1}, "copies_under_a_slab_atom": 5, "it_rebuilds_the_face": "It moves atoms of the slab by up to about 1.6 Å."}, "known_errors": ["Against 9 binding energies of H, O and small molecules on Ru, Rh and Ir, derived from measurements, the mean absolute error was 0.33 eV (29% of the mean size) in rev-vdW-DF2, 0.49 (43%) in r²SCAN+rVV10, 0.33 (29%) in optB88-vdW and 0.29 (25%) in RPBE. In rev-vdW-DF2, all of them were too strong. RPBE's error is mostly that of NH₃ and two alkanes, which it binds too weakly or not at all. In rev-vdW-DF2, 7 differences between them of over 0.2 eV (0.61 on average) were 25% off, and 100% had the right sign. So rev-vdW-DF2 missed our pass mark (0.2 eV and 25%, with differences under 50% off and 85% right in sign). Trends between faces are barely tested. No measured case had a halogen, a precursor or a large ligand, or was on Mo or a compound.", "That check is of clean faces. Among spectators only two values were checked, water's binding among O on Ru and CO's barrier to burning among O on Rh (with 0.44 of a layer, against the measured 0.5), and the mean absolute error was 0.18 eV (20% of the mean size) in rev-vdW-DF2, 0.33 (37%) in r²SCAN+rVV10, 0.18 (21%) in optB88-vdW and 0.27 (30%) in RPBE. These are too few for a pass.", "A lower arrangement may exist. A fragment that is no step's reactant has seldom had such a start.", "Of 161 random states and tops on covered faces, a search twice as long from another seed found one lower by over 0.1 eV for 29 (18%), by 1.12 eV at most, and only a higher one for 25. It found one for 1 of the 2 that had none.", "In 14 random cases with no spin in the narrower cells, VASP's r²SCAN+rVV10 gave the saddles' heights over their two ends within 0.008 eV of this program's on average (1.0% of their mean size), and 0.04 eV at worst."], "search": "The learned potential PET-MAD relaxed 72 starts, and then 80 changes to the lowest. Some were set aside, as it bonded to a spectator (42 starts); two spectators came within bonding distance (28 starts). Another learned potential relaxed the lowest again. DFT relaxed 5 of the proposed structures.", "reaction": "CH4(g) + SiH4(g) → SiCH3* + 2.5 H2(g)", "its_energy_eV": {"covered": {"r²SCAN+rVV10": -1.83, "optB88-vdW": -1.54, "RPBE": -0.98, "signs": "agree"}, "clean": {"rev-vdW-DF2": -1.35, "r²SCAN+rVV10": -1.45, "optB88-vdW": -1.25, "RPBE": -0.9}}, "rise_from_the_clean_face_eV": {"r²SCAN+rVV10": -0.37, "optB88-vdW": -0.29, "RPBE": -0.08, "signs": "agree"}, "in_rev-vdW-DF2": {"bonded": "C to 1 Mo; H to 1 Mo; Si to 4 Mo", "bonded_on_the_clean_face": "Si to 4 Mo", "bonds_to_the_slab_Å": {"C1–Mo(s)": [2.57], "H2–Mo(s)": [2.17], "Si5–Mo(s)": [2.43, 2.49, 2.64, 2.67]}, "own_bonds_Å": {"C1–H2": 1.13, "C1–H3": 1.1, "C1–H4": 1.1, "C1–Si5": 1.94}, "bader_charge_e": -0.43, "bader_charges_e": {"C1": -0.73, "H2": 0.01, "H3": 0.06, "H4": 0.06, "Si5": 0.18}, "work_function_eV": {"the_layer_alone": 4.71, "with_it": 4.5}, "wavenumbers_cm-1": "64 160 202 249 258 340 598 698 717 1267 1336 1408 2647 2969 3037", "to_the_nearest_spectators_Å": ["H2–C(l) 2.62", "Si5–C(l) 3.31", "Si5–C(l) 3.44"], "structure_Å": "C1 0.00 0.00 2.27; H2 -0.87 0.70 2.09; H3 0.65 0.56 2.96; H4 -0.45 -0.87 2.78; Si5 1.10 -0.69 0.83; Mo(s) -0.64 0.85 -0.06; Mo(s) 0.12 -1.74 -1.42; Mo(s) 2.80 -2.16 -0.10; Mo(s) 1.92 0.46 -1.40; C(l) -2.10 2.17 0.30; C(l) 3.49 -0.88 -1.45; C(l) 1.78 -3.19 -1.43"}, "doubts": ["Some of these results are doubtful; see the notes after them."], "notes_on_the_results": {"doubts": ["SiCH3*, with the layer, moves an atom of the slab by about 1.85 Å, so it doesn't simply lie on the face as that was cut."]}, "run_times": ["a search for a fragment's layers with the learned potential PET-MAD (82 atoms): 2,179 s on 16 vCPUs (AMD EPYC).", "anneals by molecular dynamics, and relaxations with a learned potential, and not DFT (78 atoms): 85 s on one shared H100.", "relaxations with a learned potential, and not DFT, 2 runs (78 to 83 atoms): 1 to 2 s each on one shared H100.", "rev-vdW-DF2 relaxation of a slab in our DFT code, 10 runs (78 to 83 atoms): 57 to 505 s each on 16 vCPUs (AMD EPYC, Intel Xeon).", "rev-vdW-DF2 single point on a slab in our DFT code, with a search for lower electronic states, 6 runs (78 to 83 atoms): 27 to 514 s each on 16 vCPUs (AMD EPYC, Intel Xeon).", "a search for a fragment's poses with the learned potential PET-MAD (69 atoms): 73 s on 16 vCPUs (AMD EPYC).", "a search for a fragment's poses among spectators with the learned potential PET-MAD (83 atoms): 597 s on 16 vCPUs (AMD EPYC).", "r²SCAN+rVV10 single point on a slab in our DFT code, with a search for lower electronic states, 3 runs (78 to 83 atoms): 152 to 398 s each on 16 vCPUs (AMD EPYC).", "optB88-vdW single point on a slab in our DFT code, with a search for lower electronic states, 3 runs (78 to 83 atoms): 81 to 185 s each on 16 vCPUs (AMD EPYC, Intel Xeon).", "RPBE single point on a slab in our DFT code, with a search for lower electronic states, 3 runs (78 to 83 atoms): 43 to 68 s each on 16 vCPUs (AMD EPYC).", "rev-vdW-DF2 force constants of an adsorbate by finite differences in our DFT code (83 atoms): 400 s on 16 vCPUs (AMD EPYC)."]}